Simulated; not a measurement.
{"formula": "DyCd2SbO6", "space_group": "R3", "property": "relaxed structure and formation energy", "method": {"name": "r²SCAN", "program": "our DFT code", "known_error": "On compounds of trivalent lanthanides with 4f in the core in our tests, it missed measured volumes by 1.5% and five formation enthalpies by 0.1 eV per atom on average. Its competing phases and elements may have used any of our builds. Put on one zero, their energies agreed within 0.13 meV per atom in nine of ten, but about one magnetic run in fifty ended in another state."}, "notes": ["A learned potential took the relaxation's first steps, and DFT finished it. No distortion of lower symmetry was looked for, except any that an order of spins or orbitals brings, so the crystal may be unstable against one.", "The values with spin–orbit coupling rest on a further run, with no atom moved. All the others leave it out.", "The hull is built from a list of measured and predicted phases of these elements, in the same method. Most of those were relaxed by a learned potential and then loosely by DFT, which in a few left the potential's cell as it was.", "A label such as Cd1 counts that element's sites, in the structure's order.", "Our list of phases has no other structure of this formula, so none was compared.", "Dy is calculated as trivalent, with its 4f electrons held in the core, so their moment and levels are left out. Its PAW file is pslibrary's, regenerated with an added f projector that was set by agreement with VASP.", "Holding 4f in the core leaves false steps in formation energy from one lanthanide to the next. In our tests against measurement, and relative to La₂O₃, the sesquioxides in plain r²SCAN are bound too weakly by 0.4 eV for each Pr, 0.25 for Nd and 0.1 for Sm, and too strongly by up to 0.1 for Tb to Er and 0.2 for Tm. Gd's and Lu's, with 4f in the valence, are 0.15 and 0.2 too weak on that scale. The steps are smaller in alloys. The energy above the hull mostly cancels these steps. A frozen 4f shell overstates the lanthanides' contraction. In our r²SCAN tests against measured cells, insulators' volumes were typically 2% too large with Pr or Nd and 1 to 2% too small with Dy to Tm, against 0.5% too large with Y, La or Lu.", "The gap in r²SCAN is usually too narrow, but the 4f levels that are left out, above all Pr's and Tb's, can really lie inside a wide gap, and make the real one narrower still.", "Its values with spin–orbit coupling are our DFT code's without it, plus the changes that VASP finds in r²SCAN, since our DFT code can't add it with our PAW files that hold 4f electrons in the core."], "values": {"formation_energy_eV_per_atom": -2.097, "energy_above_hull_meV_per_atom": 6, "band_gap_eV": 2.46, "gap_is_direct": true, "least_direct_gap_eV": 2.46, "density_g_per_cm3": 7.64, "volume_Å3_per_atom": 13.16, "magnetic_order_without_4f_moments": "none", "formation_energy_with_spin_orbit_eV_per_atom": -2.089, "band_gap_with_spin_orbit_eV": 2.45, "least_direct_gap_with_spin_orbit_eV": 2.45, "dimensions_of_bonding": 3, "is_polar": true, "nearest_neighbours_Å": {"Sb–O": 1.99, "Cd–O": 2.21, "Dy–O": 2.21}, "neighbours": {"Dy": "6 O (3 at 2.21 and 3 at 2.30 Å) [DyO₆ octahedron, angles 84 to 98°]", "Cd1": "6 O (3 at 2.21 and 3 at 2.52 Å)", "Cd2": "6 O (3 at 2.24 and 3 at 2.53 Å)", "Sb": "6 O (3 at 1.99 and 3 at 2.01 Å) [SbO₆ octahedron, angles 85 to 95°]", "O1": "1 Sb at 2.01 Å, 2 Cd at 2.21 and 2.53 Å and 1 Dy at 2.21 Å", "O2": "1 Sb at 1.99 Å, 2 Cd at 2.24 and 2.52 Å and 1 Dy at 2.30 Å"}, "shortest_distances_of_other_pairs_Å": {"Cd–Sb": 3.24, "Dy–Cd": 3.24, "Dy–Sb": 3.99, "Cd–Cd": 4.0}, "lowest_mixture_of_other_formulas": [{"formula": "Cd2Sb2O7", "space_group": "Fd-3m", "share_of_atoms": 0.367, "formation_energy_eV_per_atom": -1.547, "structure_is_from": "the Materials Project"}, {"formula": "Dy3SbO7", "space_group": "C222_1", "share_of_atoms": 0.367, "formation_energy_eV_per_atom": -3.275, "structure_is_by_analogy": true}, {"formula": "CdO", "space_group": "Fm-3m", "share_of_atoms": 0.267, "formation_energy_eV_per_atom": -1.257, "structure_is_from": "the Materials Project"}], "energy_above_that_mixture_meV_per_atom": 6}, "structure": {"cell": {"a": 5.597, "c": 14.551}, "sites": [["Dy", "3a", 0, 0, 0], ["Cd", "3a", 0, 0, 0.223], ["Cd", "3a", 0, 0, 0.7279], ["Sb", "3a", 0, 0, 0.5055], ["O", "9b", 0.0297, 0.7352, 0.5913], ["O", "9b", 0.0585, 0.344, 0.1003]], "relaxed_in": "r²SCAN", "before_relaxation": {"source": "a calculated one from the Alexandria database", "space_group": "R3", "cell": {"a": 5.66, "c": 14.761}, "sites": [["Dy", "3a", 0, 0, 0], ["Cd", "3a", 0, 0, 0.2224], ["Cd", "3a", 0, 0, 0.7281], ["Sb", "3a", 0, 0, 0.5055], ["O", "9b", 0.0319, 0.7356, 0.5912], ["O", "9b", 0.0592, 0.3432, 0.0999]]}}, "notes_on_the_results": {"notes": ["Through its 6 O, Dy shares a face with 1 Cd, edges with 3 Cd, and corners with 3 Cd and 6 Sb. Through its 6 O, Cd1 shares a face with 1 Dy, edges with 3 Sb, and corners with 3 Dy and 6 Cd (Cd–O–Cd 114 to 119°). Through its 6 O, Cd2 shares a face with 1 Sb, edges with 3 Dy, and corners with 6 Cd (Cd–O–Cd 114 to 119°) and 3 Sb. Through its 6 O, Sb shares a face with 1 Cd, edges with 3 Cd, and corners with 6 Dy and 3 Cd.", "The formation energy is relative to hcp Dy (taken without spin, though weak 5d moments would lower that metal by about 20 meV per atom in r²SCAN with 4f frozen), hcp Cd, rhombohedral Sb and O₂ molecules.", "No moments survive from a start with parallel spins.", "The band gap is direct, at Γ.", "In VASP's r²SCAN, the gap with spin–orbit coupling is 2.43 eV, against 2.45 eV without it."]}, "run_times": {"relaxation_and_ground_state": ["The learned potential PET-OMat, first guess at the structure, which DFT may not use (10 atoms): 13 s on 4 vCPUs (AMD EPYC).", "Our DFT code, r²SCAN single point, 2 runs (10 atoms): 17 s (4×4×4 k-mesh, spin-polarised) and 30 s (7×7×7 k-mesh) on 4 vCPUs (Intel Xeon).", "Our DFT code, r²SCAN relaxation (10 atoms, 4×4×4 k-mesh, 6 steps): 23 s on 4 vCPUs (Intel Xeon).", "Our DFT code, r²SCAN single point with band energies, 2 runs (10 atoms, 4×4×4 k-mesh): 6 s (bands at 3 k-points) and 17 s (bands at 88 k-points) on 4 vCPUs (Intel Xeon)."]}}